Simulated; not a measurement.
{"formula": "Ca4MgZn5", "space_group": "P4/mmm", "property": "optical response and colour of a metal", "method": {"name": "r²SCAN", "program": "dft", "known_error": "In our tests on 21 metals, its reflectance near 633 nm missed the measured one by 4 percentage points in the median, but by 19 to 28 in copper, TiN and AuAl₂, and in an earlier test by 38 in VN."}, "notes": ["The spectrum is that of independent particles, without local fields or spin–orbit coupling. The free electrons' damping isn't calculated, but taken as 0.1 eV. The transitions between bands are smeared by 0.1 eV, and their lifetimes, which would smooth peaks and dips, are left out.", "A reflectance is a flat surface's at normal incidence, and the colour is that of its mirror reflection in daylight. They and ε are means over polarisations. The film is free-standing and has that mean ε, and the sunlight is AM1.5G. The sphere is far smaller than the wavelength, and a value for a range is a mean over photon energy. The dip is the lowest clear local minimum from 390 to 750 nm, and its place is only rough.", "The lowest plasmon is taken as the first energy at which ε₁ rises through zero with an ε₂ under 2, or under 5 if that zero is sharp. The strongest peak of energy loss can lie far higher. Over 8 eV ε₁ often grazes zero, so the plasmon can be many eV wide, and another zero could have counted. Its energy hasn't been tested against measurement."], "structure": {"cell": {"a": 3.574, "c": 17.96}, "sites": [["Ca", "2g", 0, 0, 0.1891], ["Ca", "2g", 0, 0, 0.396], ["Mg", "1a", 0, 0, 0], ["Zn", "1d", 0.5, 0.5, 0.5], ["Zn", "2h", 0.5, 0.5, 0.0788], ["Zn", "2h", 0.5, 0.5, 0.2925]], "relaxed_in": "r²SCAN", "starting_structure": "a calculated one from the Alexandria database"}, "values": {"unscreened_plasma_energy_of_free_electrons_eV": 5.93, "least_unscreened_plasma_energy_over_polarisations_eV": 5.75, "polarisation_of_plasmon_and_onset": "none, as they are those of the mean ε", "lowest_plasmon_eV": 11.46, "interband_onset_eV": null, "reflectance_percent": {"450 nm": 63, "550 nm": 58, "633 nm": 62, "650 nm": 65}, "permittivity_at_633_nm": {"ε1": -7.1, "ε2": 8.9}, "dip_in_reflectance": {"wavelength_nm": 570, "reflectance_percent": 57}, "interband_ε2": {"0.5 eV": 63, "0.75 eV": 26, "1 eV": 12, "1.25 eV": 8.4, "1.5 eV": 7.1, "2 eV": 8.8, "3 eV": 5.8, "5 eV": 4.5}, "plasmonic_quality_−ε1/ε2_at_633_nm": 0.8, "colour_CIELAB": {"L*": 81, "a*": 2, "b*": -3, "C*": 4}, "sunlight_absorbed_by_an_opaque_piece_percent": 26, "daylight_through_a_10_nm_film_percent": 37, "width_of_hyperbolic_range_eV": 0.0, "absorption_of_a_small_sphere_in_water_um2_per_um3": {"400 to 700 nm": 27, "700 to 1350 nm": 4.3}, "mean_interband_ε2_from_800_to_2500_nm": 19}, "ground_state": {"method": "r²SCAN", "program": "dft", "energy_above_hull_meV_per_atom": 71, "magnetic_order": "none"}, "notes_on_the_results": {"notes": ["The free electrons' plasma energy is 5.93 eV (6.0 across c and 5.8 along c). With the transitions between bands, the lowest plasmon lies at 11.46 eV, where the mean ε₁ rises through zero and ε₂, with the free electrons' part, is 0.32.", "Up to 8 eV, the mean ε₂ of the transitions between bands has a local peak of 11 at 2.3 eV. It is already over 1 at 0.3 eV, the lowest energy that is looked at, so no onset is given. A clear window, in which it stays under 1 just above the plasmon, is looked for only where the plasmon lies under 5 eV.", "At 633 nm, depending on the polarisation, it reflects 64% across c and 58% along c, a contrast of 6 points.", "The absorption of a small sphere of it in water has no strong, clear peak between 0.5 and 5 eV, but rises to 118 μm² per μm³ by 5 eV. The sphere's plasmon needs ε₁ near −3.5 and a small ε₂."]}, "run_times": {"this_property": ["r²SCAN single point with independent-particle optics (10 atoms, 288 k-points, 144 bands, k·p interpolation between the k-points): 61 s on 4 vCPUs (AMD EPYC)."]}}